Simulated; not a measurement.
{"formula": "TeSO4", "space_group": "Ima2", "property": "electronic permittivity and Born charges", "method": {"name": "HSE06 perturbation theory, with the ions held, on the structure from r²SCAN", "program": "dft", "known_error": "In our tests of HSE06 on 19 crystals without moments, the electronic permittivity was typically 2% from the measured one, and at worst 35% too low."}, "notes": ["The indices and the reflectance, at normal incidence, hold well below the gap and above the vibrations, and the polarisability is by Clausius and Mossotti's relation. A single permittivity is a mean over directions, and the single index and the reflectance follow from the mean electronic permittivity. The principal indices are listed lowest first, and the birefringence is their spread.", "Tensors have x along a and y in the plane of a and b, and a Born tensor is that of the atom at its site's listed position, with a row for each direction of the field. An element's sites are numbered in the structure's order.", "The values leave out spin–orbit coupling.", "The remaining notes are on the crystal's structure and ground state.", "The gap in r²SCAN is typically 20 to 30% too narrow, by our tests.", "With spin–orbit coupling a gap in r²SCAN is usually too narrow, so it needn't be nearer the real one than the gap without."], "caution": "Some of these results are doubtful; see the notes after them.", "structure": {"cell": {"a": 6.582, "b": 12.259, "c": 4.478}, "sites": [["Te", "4b", 0.25, 0.1373, 0], ["S", "4b", 0.25, 0.6253, 0.2722], ["O", "4b", 0.25, 0.2012, 0.6138], ["O", "4b", 0.25, 0.5056, 0.1798], ["O", "8c", 0.072, 0.636, 0.5011]], "relaxed_in": "r²SCAN", "starting_structure": "a guess, made by putting other elements into another crystal's structure, and relaxing or resizing it with learned potentials"}, "values": {"electronic_permittivity": 3.86, "refractive_index": 1.96, "principal_refractive_indices": [1.777, 1.995, 2.106], "birefringence": 0.33, "reflectance_below_the_gap": 0.106, "electronic_polarisability_Å3_per_formula_unit": 10.5, "electronic_permittivity_tensor": [[4.44, 0, 0], [0, 3.98, 0], [0, 0, 3.16]], "born_charges_e": [{"site": "Te", "mean": 5.64, "tensor": [[7.03, 0, 0], [0, 5.63, 0.39], [0, 1.09, 4.26]]}, {"site": "S", "mean": 3.07, "tensor": [[4.33, 0, 0], [0, 3.12, 1.72], [0, 0.34, 1.76]]}, {"site": "O1", "mean": -2.31, "tensor": [[-0.94, 0, 0], [0, -3.22, 0.97], [0, 1.44, -2.77]]}, {"site": "O2", "mean": -1.93, "tensor": [[-0.84, 0, 0], [0, -3.81, 0.53], [0, -0.01, -1.15]]}, {"site": "O3", "mean": -2.23, "tensor": [[-4.79, 0.04, 1.99], [0.9, -0.86, -0.6], [0.4, 0.02, -1.05]]}]}, "ground_state": {"method": "r²SCAN", "program": "dft", "energy_above_hull_meV_per_atom": 92, "magnetic_order": "none"}, "notes_on_the_results": {"notes": ["The field's first k-mesh was too coarse, so HSE06's response is from a finer one.", "The structure's stability wasn't tested in HSE06. In r²SCAN a vibration at Γ is imaginary, at 48i cm⁻¹."]}, "run_times": {"this_property": ["HSE06 single point (12 atoms, 16 k-points): 17 s on 16 vCPUs (Intel Xeon).", "HSE06 DFPT permittivity and Born charges with their ground state, 2 runs (12 atoms): 4.3 min (16 k-points) and 8.9 min (48 k-points) on 16 vCPUs (AMD EPYC).", "Together these used 3.6 vCPU-hours."]}}